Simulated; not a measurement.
{"formula": "GaSb", "crystal": "GaSb", "space_group": "F-43m", "property": "how much a point defect lowers the lattice thermal conductivity", "of": {"defect": "N on Sb's site", "site": "4c (0.25, 0.25, 0.25)", "charge": 0, "unpaired_electrons": 0, "guest's_distance_from_that_site_in_r²SCAN_Å": 0.0, "masses_amu": {"N": 14.0, "Sb": 121.8}, "1e20_per_cm3_as_percent_of_the_atoms": 0.29}, "series": ["Defects on Sb's site in GaSb, at a charge of 0, as scatterers of heat", "N on Sb's site in GaSb, at each charge, as a scatterer of heat", "N on Sb's site in different crystals, at a charge of 0, as a scatterer of heat"], "method": {"programs": "VASP 6.6.1 for the forces, phono3py 4.13 for three-phonon scattering and the Boltzmann equation, FourPhonon 1.3 for four-phonon scattering, and our own scripts for the sum over the three lowest branches, isotope scattering (by Tamura's formula), relaxations, force constants and T-matrix", "steps": ["The defect's spin and starting structure were taken from a separate search of ours in VASP, among several structures.", "It was relaxed in r²SCAN in supercells of 64 and 216 sites, and from r²SCAN's structure in HSE06 and in PBEsol in 64, each at that method's own lattice constants. Since one k-point can distort a defect in the small supercell, r²SCAN relaxed it there with 4 symmetric ones, and the force that one alone then leaves was taken out of the other two methods' relaxations. Its distances and stretching constants are given for the large supercell in r²SCAN, and for the small one in the other two.", "In each of those, force constants were calculated for the guest and its first neighbours, and for any far-moved or spin-bearing atoms and their neighbours, by moves of ±0.02 Å, with symmetry used for equivalent atoms. HSE06 and PBEsol take the change from the small supercell to the large one from r²SCAN. Further out, to about 12 Å, the change in the force constants comes from the defect's strain and the pure crystal's third-order constants.", "Each phonon's rate of scattering is the T-matrix's, which holds to all orders for one defect in an endless crystal (after Mingo and others, 2010). It's averaged over the defect's orientations, multiplied by the concentration, and added to the phonon's other rates. A rate that is given for a frequency is a weighted mean over the phonons within about 12% of it, each scaled to it as the fourth power (or within about 20% and as the square, for the pure crystal's). So near a sharp resonance it can be far from the rate at that very frequency. Mass and bonds interfere, so their separate parts don't add up to the whole. A resonance here is a frequency at which one scattering channel's phase shift rises through an odd multiple of π/2, where that channel scatters as strongly as it can. It may be sharp or very broad, and is counted only if the shift goes on by at least 0.1π before it falls back. The shifts are found with the crystal's spectrum smoothed over about 0.2% of its highest frequency, so a resonance that needs a sharper feature of that spectrum, such as a flat band's edge, isn't counted. In 200 tests on coarser grids of frequencies and wavevectors, 96% gave the same result within 3%. In the others the lowest resonance moved by up to 60%, or was found on only one grid.", "The pure crystal was relaxed in each method, at 0 K and with no thermal expansion. HSE06's was relaxed in r²SCAN with the hybrid's change in the forces and stress added, as found in a supercell of 64 atoms.", "Its harmonic force constants come from moving each atom by ±0.02 Å, in r²SCAN in a supercell of 216 atoms. HSE06's and PBEsol's are those, plus the method's own difference from r²SCAN in 64 atoms. Each supercell has one k-point, away from Γ, and a cutoff of 420 eV. The host's Ga has its d shell in the PAW core. The dipoles' long-range part has VASP's Born charges in PBEsol, and the electronic permittivity in r²SCAN from our DFT code. It's multiplied by 1.07 in HSE06 and 0.92 in PBEsol, as fitted to their distant force constants.", "Its third- and fourth-order constants were fitted to the forces in small, randomly shaken supercells, in r²SCAN and in PBEsol. HSE06 has no fit of its own. It takes r²SCAN's, with the third order multiplied by 1.07, the ratio of the two methods' cubic forces in one shaken supercell.", "The conductivity is the lattice's alone, with three-phonon, four-phonon and natural isotope scattering, and is a mean over directions unless one is named. Relaxation times were summed over a mesh of 29,791 wavevectors, except in the three lowest branches, which our own script summed over 6,000 distinct ones that crowd towards Γ. There the three- and four-phonon rates are interpolated, with the three-phonon ones near Γ calculated on meshes two and four times as fine. For longer waves than were calculated, both are taken to fall as the square of the frequency. What the full solution of the Boltzmann equation adds to the relaxation times' result was taken from a mesh of 9,261 wavevectors, and the tunnelling between branches was added."], "known_error": "This method missed our pass mark against measurements at 300 K. For 11 impurities that give few free carriers, r²SCAN's added thermal resistivity is typically off by a factor of 1.6, either way, where the mark was 1.5. The worst three are off by 2.5 to 3, and the conductivity itself typically by 22%. Of 21 pairs of their samples that differ clearly, 15 are in the right order. A twelfth impurity gave no result. The change in the force constants is cut off beyond the nearest atoms, in every method alike. Against r²SCAN's own forces for a frozen sound wave, on ten dopants, that put the bonds' part of the scattering off by about 10% in the middle of the acoustic band, and by a typical factor of 1.5 (2.7 at worst) at the lowest frequencies tested, either way. Against published calculations of 12 defects, r²SCAN's added resistivity is within 40% for nine. For three shallow dopants it's about two to four times smaller than theirs, which we haven't explained."}, "results": {"r²SCAN": {"mean_conductivity_at_300_K_W_per_m_K": {"pure": 36.0, "1e17 per cm³": 35.9, "1e18 per cm³": 35.7, "1e19 per cm³": 33.3, "1e20 per cm³": 22.8, "1e21 per cm³": 9.57}, "defects_per_cm3_that_lower_it_by": {"a tenth": 1.4e+19, "half": 2.1e+20}, "with_1e20_defects_per_cm3": {"fall_at_300_K_percent": 37, "added_thermal_resistivity_at_300_K_m_K_per_kW": 16, "conductivity_at_300_K_with_part_of_the_scattering_W_per_m_K": {"the change of mass alone": 26.8, "the change of the bonds alone": 24.9}, "other_conductivities_W_per_m_K": {"at 200 K": {"pure": 58.8, "with_defects": 31.9}, "at 400 K": {"pure": 25.2, "with_defects": 17.7}, "at 600 K": {"pure": 15.2, "with_defects": 11.9}, "with boundaries that limit free paths to 20 nm, at 300 K": {"pure": 4.6, "with_defects": 3.35}, "with boundaries that limit free paths to 100 nm, at 300 K": {"pure": 11.0, "with_defects": 6.88}, "with boundaries that limit free paths to 1000 nm, at 300 K": {"pure": 23.4, "with_defects": 14.2}}, "below_which_half_of_the_heat_is_carried_by_relaxation_times_at_300_K": {"frequency_THz": {"pure": 1.2}, "free_path_nm": {"pure": 530}}, "mean_scattering_rates_of_phonons_at_300_K_per_ns": {"0.5 THz": {"by_the_defects": 0.048, "by_their_mass_alone": 0.042, "by_their_bonds_alone": 0.01, "in_the_pure_crystal": 1.8}, "1 THz": {"by_the_defects": 1.1, "by_their_mass_alone": 0.71, "by_their_bonds_alone": 0.65, "in_the_pure_crystal": 2.5}, "1.5 THz": {"by_the_defects": 19, "by_their_mass_alone": 6.3, "by_their_bonds_alone": 15, "in_the_pure_crystal": 15}, "2 THz": {"by_the_defects": 100, "by_their_mass_alone": 29, "by_their_bonds_alone": 92, "in_the_pure_crystal": 44}}}, "lowest_resonance": {"frequency_THz": 2.6}, "the_guest's_neighbours": [{"to": "4 Ga", "distance_Å": 2.09, "stretching_constant_eV_per_Å2": 3.2}], "Sb's_neighbours_in_the_pure_crystal": [{"to": "4 Ga", "distance_Å": 2.66, "stretching_constant_eV_per_Å2": 5.1}], "principal_stiffnesses_against_moving_that_atom_alone_eV_per_Å2": {"N": [9.2, 9.2, 9.2], "Sb in the pure crystal": [9.4, 9.4, 9.4]}}, "PBEsol": {"mean_conductivity_at_300_K_W_per_m_K": {"pure": 29.6, "1e17 per cm³": 29.5, "1e18 per cm³": 29.3, "1e19 per cm³": 27.3, "1e20 per cm³": 18.9, "1e21 per cm³": 8.56}, "defects_per_cm3_that_lower_it_by": {"a tenth": 1.4e+19, "half": 2.3e+20}, "with_1e20_defects_per_cm3": {"fall_at_300_K_percent": 36, "added_thermal_resistivity_at_300_K_m_K_per_kW": 19, "conductivity_at_300_K_with_part_of_the_scattering_W_per_m_K": {"the change of mass alone": 22.5, "the change of the bonds alone": 20.3}, "other_conductivities_W_per_m_K": {"at 200 K": {"pure": 49.8, "with_defects": 27.0}, "at 400 K": {"pure": 20.4, "with_defects": 14.4}, "at 600 K": {"pure": 11.8, "with_defects": 9.44}, "with boundaries that limit free paths to 20 nm, at 300 K": {"pure": 4.13, "with_defects": 2.99}, "with boundaries that limit free paths to 100 nm, at 300 K": {"pure": 9.46, "with_defects": 5.9}, "with boundaries that limit free paths to 1000 nm, at 300 K": {"pure": 19.6, "with_defects": 11.8}}, "below_which_half_of_the_heat_is_carried_by_relaxation_times_at_300_K": {"frequency_THz": {"pure": 1.2}, "free_path_nm": {"pure": 420}}, "mean_scattering_rates_of_phonons_at_300_K_per_ns": {"0.5 THz": {"by_the_defects": 0.058, "by_their_mass_alone": 0.05, "by_their_bonds_alone": 0.014, "in_the_pure_crystal": 1.9}, "1 THz": {"by_the_defects": 1.6, "by_their_mass_alone": 0.91, "by_their_bonds_alone": 1.0, "in_the_pure_crystal": 3.7}, "1.5 THz": {"by_the_defects": 38, "by_their_mass_alone": 8.6, "by_their_bonds_alone": 36, "in_the_pure_crystal": 24}, "2 THz": {"by_the_defects": 100, "by_their_mass_alone": 32, "by_their_bonds_alone": 89, "in_the_pure_crystal": 53}}}, "lowest_resonance": {"frequency_THz": 2.4}, "the_guest's_neighbours": [{"to": "4 Ga"}], "Sb's_neighbours_in_the_pure_crystal": [{"to": "4 Ga", "distance_Å": 2.65, "stretching_constant_eV_per_Å2": 5.1}], "principal_stiffnesses_against_moving_that_atom_alone_eV_per_Å2": {"N": [9.4, 9.4, 9.4], "Sb in the pure crystal": [9.0, 9.0, 9.0]}}}, "structure": {"host": {"cell_in_Å": {"r²SCAN": {"a": 6.136}, "PBEsol": {"a": 6.127}}, "sites_in_r²SCAN": [["Ga", "4a", 0.0, 0.0, 0.0], ["Sb", "4c", 0.25, 0.25, 0.25]], "starting_structure": "a calculated one from the Materials Project"}, "the_guest's_place_in_r²SCAN_as_fractions_of_the_cell": [0.25, 0.25, 0.25], "nearby_atoms_in_r²SCAN_in_Å_from_the_guest_with_x_along_a_and_y_in_the_plane_of_a_and_b": [["N", 0.0, 0.0, 0.0], ["Ga", -1.21, -1.21, -1.21], ["Ga", 1.21, -1.21, 1.21], ["Ga", -1.21, 1.21, 1.21], ["Ga", 1.21, 1.21, -1.21], ["Sb", 2.95, 2.95, 0.01], ["Sb", -0.01, 2.95, -2.95], ["Sb", 0.0, -2.95, -2.95], ["Sb", 0.0, 2.95, 2.95], ["Sb", -2.96, -2.96, 0.0], ["Sb", -2.95, 0.0, -2.95], ["Sb", 2.95, 0.0, 2.95], ["Sb", 0.0, -2.96, 2.95], ["Sb", 2.95, -2.95, 0.0], ["Sb", 2.96, -0.01, -2.95], ["Sb", -2.95, 2.95, 0.0], ["Sb", -2.95, 0.0, 2.96]]}, "notes": {"on all the methods": ["These values are for this defect alone, spread at random, with no clusters or precipitates. The higher concentrations may be far more than the crystal can dissolve.", "Spin–orbit coupling is left out.", "In r²SCAN, the added resistivity at 1e20 per cm³ changes by 1.3% without the finest mesh of wavevectors, by relaxation times.", "The pure crystal's band gap closes, or nearly so, at Γ in PBEsol. The supercells' k-points avoid Γ, and have a gap.", "The pure crystal's own force constants and scattering rates were calculated once beforehand, in 258 core-hours, which the runs below leave out."], "on PBEsol": ["Its highest filled level lies only 0.39 eV below the lowest empty one of that spin. The force constants are sensitive to that gap, and phonons may also scatter by exciting the electrons, which is left out."]}, "run_times": ["r²SCAN relaxation in VASP, 3 runs (64 to 216 atoms): 592 to 1,741 s each on 32 vCPUs (AMD EPYC, Intel Xeon).", "r²SCAN relaxation in VASP (64 atoms): 98 s on 16 vCPUs (Intel Xeon).", "r²SCAN force constants in VASP (64 atoms): 1,317 s on 16 vCPUs (AMD EPYC).", "the change in the force constants, and the supercell's stability, 4 runs: 2 s each on 4 vCPUs (AMD EPYC, Intel Xeon).", "r²SCAN force constants in VASP, 3 runs (216 atoms): 1,545 to 3,266 s each on 32 vCPUs (AMD EPYC, Intel Xeon).", "the T-matrix, and the Boltzmann equation in phono3py, 3 runs: 271 to 346 s each on 16 vCPUs (Intel Xeon).", "the scattering's phase shifts, for any resonances, 3 runs: 81 to 111 s each on 16 vCPUs (AMD EPYC).", "HSE06 relaxation in VASP (64 atoms): 979 s on 16 vCPUs (AMD EPYC).", "HSE06 force constants in VASP (64 atoms): 1,792 s on 16 vCPUs (AMD EPYC).", "PBEsol relaxation in VASP (64 atoms): 116 s on 16 vCPUs (AMD EPYC).", "PBEsol force constants in VASP (64 atoms): 325 s on 16 vCPUs (AMD EPYC)."]}